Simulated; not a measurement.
{"formula": "CaMg14CrO16", "space_group": "Pmmm", "property": "orbital make-up of the electronic states", "method": {"name": "r²SCAN+U (U = 1 eV on Cr), with Löwdin's projections of the states", "program": "our DFT code", "known_error": "In our tests on eleven compounds of Cr to Ni, VASP's U, which acts on other orbitals than our DFT code's, gave the d states 1 to 9 points more of the valence edge, in one made the lowest empty state another band's, and moved the d states' centre up by up to 0.4 eV and the anion's p down by up to 0.6 in the five where those were compared, while another choice of orbitals often changes a share by 10 to 60% of itself."}, "notes": ["Our DFT code projects the states on free atoms' orbitals, made orthogonal by Löwdin's method, and our own script averages over energy, so counts and shares are approximate.", "A shell's centre is the mean energy of the middle 80% of its filled states, over all its element's atoms, and its marks are the means around their 10% and 90% points. Its count includes its share of the bonds, so a formally empty shell has one too.", "What a shell has below the lowest energy that is counted, as in the 2s bands of N, O and F, is left out, so its count can be short.", "Energies are from the valence-band top, and states are counted down to −12 eV. A shell may have gaps between its marks, so its centre is a mean and needn't be a level. Weight in a distant band can pull a mark far out, and the centre too.", "The U lowers the filled states of the shell that it acts on and raises the empty ones, so these figures depend on its size.", "The shares of the highest filled and the lowest empty state are means over any states that are degenerate with them. Those within 0.3 eV can differ, since a flatter band nearby can outweigh that state.", "The rest of the states lies in shells that aren't named, such as most elements' outer s, or in no orbital, as between the atoms. At the lowest empty state it is so large that the named shells are a poor description. Most metals' empty p shells aren't projected on, so their neighbours' counts and shares take in part of that weight.", "The empty d shell of Ca is projected on for the shares, and not for the counts.", "The d shell of Ca is wide enough to take in part of the neighbours' states, so its weight in the filled states can be too high.", "The remaining notes are on the crystal's structure and ground state.", "In our tests on oxides, the gap in r²SCAN with a U missed measured ones by 0.5 eV on average, and was about as often too wide as too narrow.", "r²SCAN+U can choose the wrong magnetic order, or give one to a crystal that really has none."], "caution": "The crystal's structure or ground state is in some doubt; see the notes after the results.", "structure": {"cell": {"a": 4.276, "b": 8.463, "c": 8.597}, "sites": [["Ca", "1a", 0, 0, 0], ["Mg", "1c", 0, 0, 0.5], ["Mg", "1g", 0, 0.5, 0.5], ["Mg", "2o", 0.5, 0.2553, 0], ["Mg", "2p", 0.5, 0.2507, 0.5], ["Mg", "2s", 0.5, 0, 0.2564], ["Mg", "2t", 0.5, 0.5, 0.2537], ["Mg", "4u", 0, 0.2538, 0.256], ["Cr", "1e", 0, 0.5, 0], ["O", "1b", 0.5, 0, 0], ["O", "1d", 0.5, 0, 0.5], ["O", "1f", 0.5, 0.5, 0], ["O", "1h", 0.5, 0.5, 0.5], ["O", "2m", 0, 0.2631, 0], ["O", "2n", 0, 0.2497, 0.5], ["O", "2q", 0, 0, 0.2632], ["O", "2r", 0, 0.5, 0.2652], ["O", "4v", 0.5, 0.2501, 0.2494]], "relaxed_in": "r²SCAN+U (U = 1 eV on Cr)", "starting_structure": "a calculated one from the Materials Project"}, "values": {"filled_shells": {"Cr 3d": {"electrons_per_atom": 4.5, "centre_eV": -2.84, "lower_mark_eV": -7.1, "upper_mark_eV": -0.5}, "O 2p": {"electrons_per_atom": 5.5, "centre_eV": -5.95, "lower_mark_eV": -7.8, "upper_mark_eV": -4.7}}, "shares_within_0.3_eV_of_the_valence_band_top_percent": {"Cr 3d": 71, "O 2p": 22, "the rest": 7}, "shares_within_0.3_eV_of_the_conduction_band_bottom_percent": {"Cr 3d": 57, "O 2p": 11, "the rest": 31}, "shares_of_the_highest_filled_state_percent": {"Cr 3d": 69, "O 2p": 24, "the rest": 7}, "shares_of_the_lowest_empty_state_percent": {"Cr 3d": 36, "O 2p": 6, "the rest": 58}, "other_spins_edge_below_the_valence_band_top_eV": 4.04, "other_spins_edge_above_the_conduction_band_bottom_eV": 0.33, "top_and_bottom_have_opposite_spins": false}, "ground_state": {"method": "r²SCAN+U", "program": "our DFT code", "energy_above_hull_meV_per_atom": 70, "magnetic_order": "ferromagnetic", "kind_of_order_is_decided_in_this_method": false}, "notes_on_the_results": {"notes": ["The remaining notes are on the crystal's structure and ground state.", "The lowest calculated mixture of competing phases rests on the fitted energy of Cr, with which that metal's compounds are usually off by 0.1 eV for each of its atoms, and seldom by over 0.3. Alloys and other metal-rich compounds of Cr are left out in r²SCAN+U, and one of them might lower the mixture.", "The magnetic order is undecided, since the lowest states are too close to rank with confidence.", "The gap depends on the order: in r²SCAN+U and on the same k-points, another state, with opposed spins and no net moment, has a gap that is 0.12 eV wider.", "The electrons with a U may settle in several states, and this is the lowest that a search found in this cell."]}, "run_times": {"this_property": ["Our DFT code, r²SCAN+U single point with density of states, 2 runs (32 atoms, 112 k-points, 637-point k-mesh for the density of states, spin-polarised): 1.7 to 1.9 min each on 16 vCPUs (AMD EPYC).", "Of these, the runs added for the analysis of the shells (methods run: r²SCAN+U) used 27 vCPU-minutes.", "Of these, the runs added for the analysis of the band edges (methods run: r²SCAN+U) used 30 vCPU-minutes.", "A calculation may also rest on runs that weren't added for it."]}}